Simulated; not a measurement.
{"material": "amorphous SiO₂/largely crystalline HfO₂ with an oxide layer of 50% Mo and 50% Pr", "family": "dipole layers between amorphous silica and largely crystalline hafnia", "design": {"dopant": "Pr", "codopant": "Mo", "share": 50}, "added_cations_1e14_per_cm2": {"Mo": 3.63, "Pr": 3.63}, "method": "Learned potentials made this structure. NEP89 quenched the two films, and PET-MAD relaxed them, and then, with every mass set to 25 u, melted the middle of the stack at 5000 K, held it at 3200 K for 4.5 ps, cooled it to 1400 K in 9 ps and then to 100 K, and relaxed it. r²SCAN in our DFT code at 500 eV (PAW, Γ point, dipole correction) then relaxed it for up to 12 steps, towards 0.12 eV/Å. Atoms tagged 0 stayed where the potentials put them, and those tagged 2 moved as one body. The undoped stacks' and crystalline oxides' values were calculated beforehand in our DFT code, with the same PAW files. A threshold shift is the vacuum step of a blank, which is the same stack with a layer of HfO₂, less this stack's. The learned potential is poor for open 4f shells, so it melted La in place of Pr, and only the DFT relaxation tells the two apart. There Pr is trivalent, with its 4f electrons held in the core, so their levels are left out of the gap.", "check_against_measurements": "This method missed its check: for six elements, differences between mean shifts were 0.32 V off, where 0.25 was allowed and predicting no change gives 0.44. That supports a large change's direction, and not its size. The other quantities are unchecked. No measured shift was compared for Mo. No measured shift was compared for Pr.", "limits": "There is no silicon channel, gate metal or fixed charge, and the layer was put at the interface by hand. The potentials have no explicit long-range electrostatics. PET-MAD's energies favour large dipoles more than r²SCAN's do, so it probably exaggerates differences between layers. The slab's free faces can set its gap. The melt's height is fixed by an assumed volume for each oxide, which the added thickness mostly repeats.", "note": "This is one small glass. Its step scatters from glass to glass by 0.6 to 1.2 V, depending on the layer, so only the mean of many is a prediction. A state's shares are as our DFT code divides it among the atoms, and another division would give other shares.", "caution": "Some of these results are doubtful; see the notes after them.", "zero_of_the_shifts": "The blank only adds HfO₂ to HfO₂, which should shift nothing, yet its vacuum step lies 0.26 ± 0.05 V from that of the stack with no layer, for an unknown cause. So the zero of these shifts is unsure by about that much, and those from the blank were mostly more negative than the measured ones.", "threshold_shift_of_all_cells_V": {"mean": -0.447, "standard_error": 0.077, "cells": 127, "mean_from_the_stack_with_no_layer": -0.185}, "r2SCAN": {"vacuum_step_hafnia_less_silica_eV": -0.464, "slab_gap_eV": 3.295, "highest_filled_state_shares": {"O": 0.94, "Si": 0.0, "Hf": 0.04, "Mo": 0.01, "Pr": 0.01}, "lowest_empty_state_shares": {"O": 0.39, "Si": 0.0, "Hf": 0.03, "Mo": 0.54, "Pr": 0.04}, "threshold_shift_V": -1.232, "largest_force_left_eV_per_angstrom": 0.071, "dopants": {"Mo": {"effective_coordination_number": 4.03, "oxygen_bond_angstrom": 1.779, "share_of_its_oxygens_on_Si": 0.0, "share_of_its_oxygens_on_Hf": 0.41}, "Pr": {"effective_coordination_number": 5.49, "oxygen_bond_angstrom": 2.4, "share_of_its_oxygens_on_Si": 0.04, "share_of_its_oxygens_on_Hf": 0.57}}, "Si_O_Si_bridges": 48, "oxygens_on_one_Si": 0, "O_O_bonds": 0}, "structure_from_the_learned_potentials": {"cell_angstrom": [10.5, 10.5, 30.0], "elements": "O O O O O Si Si O O O O O O O Si O O Si O O O Si Si Si Si O O Si O O O Si O Si O O O O O O O Si O O O Si O Si O O Si Si O O Si O Si O O Si Si O O O Si O Si O O Si O Si O O O O Hf Hf O Hf Hf O O O O O O O O Hf O O Hf Hf O Hf O Hf Hf O O O Hf O Hf Hf O Hf O Hf O O O O Hf O Hf Hf O Hf O Hf O Hf O O O O O O O O O O O O O O O Hf Hf Hf O O O O O Mo O O O Pr Pr O O O O Mo O O O O Mo O O O Pr Pr O Mo", "tags": "00010000110000011110000101110100111110010010011010111110110100111001111021121221221111122221212221111121122211212212122211121112221211222121211211111111111111111111111111", "positions_angstrom": [[8.595, 2.858, 5.11], [7.49, 2.323, 7.421], [4.572, 2.184, 7.705], [4.366, 6.373, 12.024], [8.938, 7.068, 8.362], [7.246, 3.088, 6.012], [4.482, 1.883, 6.116], [7.182, 4.684, 6.294], [7.844, 3.079, 11.603], [4.96, 0.03, 9.218], [0.291, 10.341, 7.775], [3.583, 8.041, 5.658], [9.866, 8.601, 6.069], [5.073, 6.066, 6.223], [10.054, 2.414, 5.713], [10.019, 4.677, 11.457], [1.919, 5.643, 12.018], [4.914, 1.648, 9.165], [3.786, 2.13, 10.23], [5.875, 2.416, 5.432], [7.478, 7.368, 6.26], [3.532, 6.531, 6.262], [8.811, 2.454, 8.343], [4.524, 7.976, 11.689], [6.568, 6.095, 6.797], [8.83, 3.758, 9.268], [2.553, 10.059, 10.282], [3.945, 2.187, 11.844], [2.935, 6.519, 7.783], [3.406, 4.968, 9.897], [10.207, 0.818, 5.375], [3.209, 9.513, 6.246], [3.653, 3.732, 12.258], [10.155, 8.867, 11.567], [0.807, 9.839, 12.182], [2.98, 1.008, 12.45], [9.02, 1.153, 9.277], [2.65, 5.409, 5.449], [6.499, 6.269, 8.418], [6.312, 2.177, 9.779], [4.184, 0.282, 5.871], [2.167, 3.931, 5.99], [1.004, 5.75, 9.528], [8.343, 9.506, 7.887], [10.048, 2.59, 7.323], [7.674, 6.819, 9.408], [5.513, 1.96, 12.288], [9.527, 10.202, 8.785], [7.845, 5.708, 10.586], [0.786, 3.398, 5.286], [3.39, 5.146, 11.512], [2.382, 10.077, 11.9], [9.956, 9.337, 10.044], [4.303, 8.162, 10.082], [0.582, 5.847, 11.101], [2.064, 4.099, 7.624], [3.726, 9.486, 9.322], [3.294, 8.794, 12.436], [1.741, 9.798, 5.651], [8.6, 4.271, 10.772], [8.673, 8.107, 7.093], [3.147, 9.31, 7.848], [0.086, 7.312, 11.528], [5.926, 8.61, 12.205], [7.297, 9.151, 11.498], [3.262, 2.797, 5.585], [2.335, 5.307, 8.695], [7.337, 8.232, 10.143], [7.252, 0.274, 11.328], [6.821, 1.837, 11.289], [8.701, 8.922, 12.302], [0.245, 10.005, 6.185], [3.903, 2.693, 24.823], [2.564, 2.579, 20.962], [1.098, 9.815, 17.345], [1.462, 2.692, 24.884], [6.294, 2.474, 19.324], [2.611, 4.442, 24.458], [9.111, 7.941, 22.869], [9.07, 1.136, 20.724], [0.022, 6.191, 23.359], [9.152, 9.696, 24.819], [3.831, 2.176, 16.043], [2.27, 4.669, 19.715], [2.065, 7.826, 19.568], [6.558, 2.788, 17.443], [10.368, 2.716, 21.273], [9.151, 2.696, 24.822], [6.71, 2.694, 24.876], [2.61, 0.941, 24.457], [6.391, 0.944, 23.058], [4.61, 6.234, 21.12], [7.857, 4.443, 24.45], [3.863, 4.293, 20.767], [1.461, 9.69, 24.882], [0.024, 2.693, 23.353], [9.114, 0.95, 22.866], [1.217, 2.788, 19.449], [3.65, 0.918, 20.724], [8.93, 7.513, 15.294], [10.027, 9.693, 21.13], [2.06, 4.491, 14.876], [2.61, 7.94, 24.459], [4.939, 0.946, 19.122], [0.98, 9.658, 19.428], [5.272, 6.194, 23.349], [6.386, 4.444, 23.059], [7.858, 7.942, 24.451], [7.918, 5.965, 20.398], [2.312, 1.062, 16.894], [3.863, 0.944, 22.872], [4.738, 8.146, 19.07], [6.71, 6.194, 24.875], [3.904, 9.696, 24.829], [9.063, 7.763, 20.673], [3.862, 7.948, 22.872], [3.633, 8.081, 20.731], [7.86, 0.944, 24.449], [1.139, 0.942, 23.068], [0.026, 9.691, 23.352], [4.738, 4.432, 15.216], [9.189, 4.486, 20.746], [7.894, 2.939, 20.508], [5.273, 2.693, 23.35], [2.357, 0.891, 18.964], [9.09, 2.397, 16.655], [10.242, 4.146, 19.113], [1.137, 4.444, 23.072], [1.463, 6.191, 24.89], [3.906, 6.194, 24.826], [5.025, 9.714, 21.165], [6.711, 9.694, 24.877], [6.372, 9.358, 17.226], [7.332, 8.373, 19.948], [9.108, 4.449, 22.867], [3.859, 4.447, 22.869], [9.152, 6.193, 24.83], [5.089, 2.567, 21.227], [1.139, 7.938, 23.07], [6.07, 9.703, 19.262], [5.272, 9.694, 23.353], [0.084, 8.674, 15.976], [3.713, 10.07, 16.475], [6.388, 7.944, 23.06], [1.912, 3.013, 17.489], [5.909, 0.262, 14.776], [0.968, 1.362, 15.37], [3.227, 4.021, 16.084], [8.631, 1.834, 14.036], [3.232, 5.438, 17.16], [1.297, 8.76, 14.522], [2.587, 6.977, 14.679], [6.201, 6.298, 18.869], [10.406, 1.06, 19.292], [1.008, 6.938, 16.327], [9.15, 10.199, 15.809], [2.412, 9.821, 20.982], [8.024, 6.124, 15.99], [10.061, 8.156, 18.994], [10.353, 6.201, 21.222], [7.91, 4.699, 14.954], [4.801, 8.085, 14.923], [5.258, 9.531, 15.815], [7.474, 0.631, 19.641], [8.717, 5.772, 17.556], [6.391, 6.549, 16.474], [0.948, 6.1, 18.441], [6.43, 2.732, 15.293], [5.224, 4.244, 19.298], [9.626, 1.377, 15.403]]}, "structure_after_r2SCAN": {"cell_angstrom": [10.5, 10.5, 30.0], "elements": "O O O O O Si Si O O O O O O O Si O O Si O O O Si Si Si Si O O Si O O O Si O Si O O O O O O O Si O O O Si O Si O O Si Si O O Si O Si O O Si Si O O O Si O Si O O Si O Si O O O O Hf Hf O Hf Hf O O O O O O O O Hf O O Hf Hf O Hf O Hf Hf O O O Hf O Hf Hf O Hf O Hf O O O O Hf O Hf Hf O Hf O Hf O Hf O O O O O O O O O O O O O O O Hf Hf Hf O O O O O Mo O O O Pr Pr O O O O Mo O O O O Mo O O O Pr Pr O Mo", "tags": "00010000110000011110000101110100111110010010011010111110110100111001111021121221221111122221212221111121122211212212122211121112221211222121211211111111111111111111111111", "positions_angstrom": [[8.595, 2.858, 5.11], [7.49, 2.323, 7.421], [4.572, 2.184, 7.705], [4.363, 6.359, 11.952], [8.938, 7.068, 8.362], [7.246, 3.088, 6.012], [4.482, 1.883, 6.116], [7.182, 4.684, 6.294], [7.841, 3.029, 11.62], [4.94, 0.039, 9.226], [0.291, 10.341, 7.775], [3.583, 8.041, 5.658], [9.866, 8.601, 6.069], [5.073, 6.066, 6.223], [10.054, 2.414, 5.713], [9.998, 4.642, 11.457], [1.878, 5.589, 12.013], [4.902, 1.654, 9.174], [3.745, 2.149, 10.199], [5.875, 2.416, 5.432], [7.478, 7.368, 6.26], [3.532, 6.531, 6.262], [8.811, 2.454, 8.343], [4.5, 7.97, 11.703], [6.568, 6.095, 6.797], [8.815, 3.75, 9.271], [2.513, 10.07, 10.261], [3.885, 2.194, 11.81], [2.935, 6.519, 7.783], [3.397, 4.959, 9.882], [10.207, 0.818, 5.375], [3.209, 9.513, 6.246], [3.629, 3.742, 12.241], [10.154, 8.835, 11.584], [0.828, 9.749, 12.245], [2.904, 1.039, 12.423], [9.012, 1.152, 9.263], [2.65, 5.409, 5.449], [6.499, 6.269, 8.418], [6.286, 2.184, 9.816], [4.184, 0.282, 5.871], [2.167, 3.931, 5.99], [0.99, 5.708, 9.509], [8.343, 9.506, 7.887], [10.048, 2.59, 7.323], [7.677, 6.803, 9.416], [5.436, 1.89, 12.28], [9.527, 10.202, 8.785], [7.828, 5.677, 10.582], [0.786, 3.398, 5.286], [3.38, 5.155, 11.491], [2.37, 10.071, 11.884], [9.963, 9.39, 10.077], [4.289, 8.175, 10.087], [0.548, 5.816, 11.073], [2.064, 4.099, 7.624], [3.709, 9.491, 9.332], [3.32, 8.849, 12.416], [1.741, 9.798, 5.651], [8.571, 4.236, 10.786], [8.673, 8.107, 7.093], [3.147, 9.31, 7.848], [0.015, 7.279, 11.39], [5.934, 8.541, 12.212], [7.286, 9.119, 11.512], [3.262, 2.797, 5.585], [2.335, 5.307, 8.695], [7.355, 8.212, 10.149], [7.205, 0.232, 11.291], [6.79, 1.799, 11.327], [8.698, 8.912, 12.316], [0.245, 10.005, 6.185], [2.974, 1.55, 24.708], [1.646, 1.447, 20.843], [0.156, 8.721, 17.176], [0.532, 1.549, 24.769], [5.396, 1.324, 19.227], [1.682, 3.298, 24.343], [8.182, 6.798, 22.754], [8.167, -0.005, 20.617], [-0.907, 5.048, 23.244], [8.223, 8.553, 24.705], [2.903, 1.09, 15.931], [1.364, 3.53, 19.576], [1.165, 6.695, 19.416], [5.779, 1.609, 17.377], [9.47, 1.584, 21.154], [8.222, 1.553, 24.707], [5.781, 1.55, 24.762], [1.681, -0.202, 24.342], [5.462, -0.199, 22.944], [3.702, 5.096, 20.987], [6.928, 3.3, 24.336], [2.95, 3.155, 20.638], [0.532, 8.547, 24.767], [-0.905, 1.55, 23.238], [8.184, -0.194, 22.751], [0.3, 1.67, 19.333], [2.73, -0.211, 20.602], [7.98, 6.455, 15.2], [9.118, 8.552, 21.023], [1.212, 3.436, 14.667], [1.681, 6.797, 24.344], [4.027, -0.192, 19.004], [0.054, 8.519, 19.283], [4.343, 5.051, 23.234], [5.457, 3.301, 22.945], [6.928, 6.799, 24.336], [7.002, 4.823, 20.344], [1.395, -0.052, 16.769], [2.934, -0.199, 22.757], [3.828, 7.014, 18.946], [5.781, 5.051, 24.76], [2.974, 8.553, 24.714], [8.145, 6.626, 20.579], [2.933, 6.804, 22.758], [2.713, 6.947, 20.599], [6.931, -0.199, 24.334], [0.21, -0.201, 22.953], [-0.903, 8.548, 23.238], [3.837, 3.362, 15.223], [8.276, 3.345, 20.64], [6.995, 1.796, 20.401], [4.344, 1.55, 23.236], [1.444, -0.199, 18.82], [8.428, 1.256, 16.709], [9.326, 3.026, 19.001], [0.208, 3.301, 22.957], [0.534, 5.048, 24.775], [2.977, 5.051, 24.711], [4.103, 8.572, 21.047], [5.782, 8.551, 24.762], [5.473, 8.33, 17.111], [6.422, 7.21, 19.805], [8.179, 3.306, 22.752], [2.93, 3.304, 22.754], [8.223, 5.05, 24.716], [4.166, 1.429, 21.117], [0.21, 6.794, 22.956], [5.161, 8.567, 19.167], [4.343, 8.551, 23.239], [-0.813, 7.612, 15.716], [2.782, 8.942, 16.366], [5.459, 6.801, 22.946], [0.976, 1.921, 17.322], [4.983, -0.662, 14.743], [0.103, 0.266, 15.173], [2.263, 2.914, 15.967], [7.706, 1.014, 14.061], [2.188, 4.38, 17.001], [0.414, 7.587, 14.262], [1.824, 5.886, 14.81], [5.29, 5.172, 18.841], [9.494, -0.085, 19.187], [0.074, 5.933, 16.262], [8.255, 9.17, 15.592], [1.491, 8.692, 20.827], [7.082, 5.095, 15.965], [9.157, 7.014, 18.912], [9.449, 5.064, 21.098], [6.95, 3.665, 14.952], [4.006, 7.09, 14.756], [4.373, 8.526, 15.711], [6.55, -0.523, 19.595], [7.814, 4.75, 17.517], [5.448, 5.514, 16.474], [-0.01, 4.99, 18.348], [5.517, 1.694, 15.223], [4.31, 3.091, 19.168], [8.772, 0.358, 15.316]]}, "notes_on_the_results": {"known_limit": "Where our DFT code holds a lanthanide's 4f shell in the core, it uses pslibrary's PAW files with an added f projector. That projector was set by agreement with VASP, so a repeat in VASP isn't wholly independent. "}, "run_times": ["melt and quench of 2 cells with the learned potential PET-MAD, 64 runs (170 atoms): 4,188 to 8,327 s each on 4 vCPUs (AMD EPYC).", "r²SCAN relaxation in our DFT code, 128 runs (170 atoms): 178 to 1,289 s each on 16 vCPUs (AMD EPYC, Intel Xeon).", "HSE06 single point in our DFT code, 4 runs (170 atoms): 519 to 1,327 s each on 16 vCPUs (AMD EPYC, Intel Xeon)."]}